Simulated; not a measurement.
{"formula": "Rb2Sc2HfS6", "space_group": "C2/m", "property": "electric field gradients and quadrupole couplings", "method": {"name": "r²SCAN+rVV10", "program": "dft", "known_error": "In our tests on 74 crystals, 83 quadrupole couplings of various elements lay typically 10% from the measured ones, and within 25% four times in five, though small ones can be far off."}, "notes": ["The gradients are for atoms at rest. Vzz is the tensor's principal value of largest size. A coupling is the size of eQVzz/h, for the isotope's tabulated quadrupole moment Q (Stone, IAEA, INDC(NDS)-0833, 2021). A site's number counts its element's sites in the structure's order.", "Spin–orbit coupling is left out, which can move the gradients at and beside Hf. In our tests it moved some heavy elements' by next to nothing, and Bi's in Bi₂Se₃ by over half.", "The remaining notes are on the crystal's structure and ground state.", "The gap in r²SCAN+rVV10 is typically 20 to 30% too narrow, by our tests."], "values": {"sites": {"Rb": {"Vzz_1e21_V_per_m2": -7.36, "asymmetry": 0.04, "isotope": "87Rb", "quadrupole_coupling_size_MHz": 23.8, "highest_NQR_line_MHz": 11.9}, "Sc": {"Vzz_1e21_V_per_m2": 0.168, "asymmetry": 0.51, "Vzz_axis": "at 53° to its shortest bond (to S)", "isotope": "45Sc", "quadrupole_coupling_size_MHz": 0.894, "highest_NQR_line_MHz": 0.186}, "Hf": {"Vzz_1e21_V_per_m2": 1.29, "asymmetry": 0.78, "isotope": "177Hf", "quadrupole_coupling_size_MHz": 105, "highest_NQR_line_MHz": 21.1}, "S1": {"Vzz_1e21_V_per_m2": -0.42, "asymmetry": 0.71, "isotope": "33S", "quadrupole_coupling_size_MHz": 0.703, "highest_NQR_line_MHz": 0.38}, "S2": {"Vzz_1e21_V_per_m2": -0.37, "asymmetry": 0.74, "isotope": "33S", "quadrupole_coupling_size_MHz": 0.614, "highest_NQR_line_MHz": 0.334}}}, "structure": {"cell": {"a": 6.467, "b": 11.2, "c": 8.055, "beta": 105.79}, "sites": [["Rb", "4g", 0, 0.168, 0], ["Sc", "4h", 0, 0.3332, 0.5], ["Hf", "2c", 0, 0, 0.5], ["S", "4i", 0.2677, 0, 0.3177], ["S", "8j", 0.2268, 0.1637, 0.6827]], "relaxed_in": "r²SCAN+rVV10", "starting_structure": "a calculated one from the Alexandria database"}, "ground_state": {"method": "r²SCAN+rVV10", "program": "dft", "energy_above_hull_meV_per_atom": 0, "magnetic_order": "none"}, "run_times": {"this_property": ["r²SCAN+rVV10 single point with electric field gradients (11 atoms, 180 k-points): 9 s on 16 vCPUs (AMD EPYC)."]}}